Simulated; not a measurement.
{"formula": "Mg2PdF8", "space_group": "C2/m", "property": "Bader charges", "method": {"name": "r²SCAN, with Bader's analysis of the density", "program": "our DFT code", "known_error": "In our tests on over 100 crystals, our DFT code's and VASP's mean charges of an element differed by 0.01 e in the median, and by about 0.3 e at most, in perchlorates, where our DFT code's match a calculation with all the electrons."}, "notes": ["Sites are numbered by element in the order of the structure's list, and are given only where an element's atoms differ by 0.05 e or more.", "A Bader charge is not an oxidation state: in a salt it's usually smaller, and in an alloy it also counts how the atoms share the space.", "Our own script averages the atoms' charges, and gives any maximum of the density on a bond between two like atoms of a non-metal or metalloid to those atoms.", "The remaining notes are on the crystal's structure and ground state.", "In our tests on compounds of Rh, Ir, Pd, Pt or Au with oxygen or a halogen, the gap in r²SCAN was typically 30 to 50% narrower than HSE06's, which may itself be too wide."], "structure": {"cell": {"a": 9.241, "b": 6.746, "c": 4.086, "beta": 91.62}, "sites": [["Mg", "4i", 0.3802, 0, 0.2372], ["Pd", "2a", 0, 0, 0], ["F", "4i", 0.1707, 0, 0.2739], ["F", "4i", 0.4044, 0, 0.7397], ["F", "8j", 0.1004, 0.2038, 0.7707]], "relaxed_in": "r²SCAN", "starting_structure": "a calculated one from the Alexandria database"}, "values": {"mean_charges_e": {"Mg": 1.8, "Pd": 1.95, "F": -0.7}, "charges_of_unlike_sites_e": {"F1": -0.63, "F2": -0.89, "F3": -0.63}, "mean_basin_volumes_Å3": {"Mg": 4.6, "Pd": 10.4, "F": 13.5}}, "ground_state": {"method": "r²SCAN", "program": "our DFT code", "energy_above_hull_meV_per_atom": 70, "magnetic_order": "none"}, "run_times": {"this_property": ["Our DFT code, r²SCAN single point with Bader charges (11 atoms, 288 k-points): 15 s on 4 vCPUs (AMD EPYC)."]}}